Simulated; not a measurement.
{"formula": "La2AgScTe5", "space_group": "Cmc2_1", "property": "band gap", "method": {"name": "HSE06, without phonons or spin–orbit coupling, but for the values that name the coupling", "program": "dft", "known_error": "In our tests on 80 compounds of Cu or Ag, HSE06 missed the measured gap by 0.35 eV on average, and was usually too narrow."}, "notes": ["The change that spin–orbit coupling makes to the gap is from HSE06 made self-consistent with it."], "caution": "The crystal's structure or ground state is in some doubt; see the notes after the results.", "values": {"band_gap_eV": 0.67, "gap_type": "direct", "valence_top_at": "Γ", "conduction_bottom_at": "Γ", "least_direct_gap_eV": 0.67, "band_gap_with_spin_orbit_eV": 0.55, "least_direct_gap_with_spin_orbit_eV": 0.55}, "structure": {"cell": {"a": 4.386, "b": 18.828, "c": 13.091}, "sites": [["Ag", "4a", 0, 0.0702, 0], ["La", "4a", 0, 0.3745, 0.1474], ["La", "4a", 0, 0.3877, 0.7659], ["Sc", "4a", 0, 0.3088, 0.4433], ["Te", "4a", 0, 0.0019, 0.6797], ["Te", "4a", 0, 0.1486, 0.4533], ["Te", "4a", 0, 0.1983, 0.1043], ["Te", "4a", 0, 0.2126, 0.7938], ["Te", "4a", 0, 0.4541, 0.3859]], "relaxed_in": "r²SCAN+rVV10", "starting_structure": "a calculated one from the Alexandria database"}, "ground_state": {"method": "r²SCAN+rVV10", "program": "dft", "energy_above_hull_meV_per_atom": 29, "band_gap_eV": 0.32, "band_gap_with_spin_orbit_eV": 0.24, "magnetic_order": "none"}, "notes_on_the_results": {"notes": ["The coupling changes the ground state's gap by at most a third, and on average narrows its direct gaps by under a third of the least one, so the bands are taken not to be inverted by it.", "The remaining notes are on the crystal's structure and ground state.", "The ground state's band edges weren't searched for again with spin–orbit coupling, so its gap with that may be too wide."]}, "run_times": {"this_property": ["HSE06 single point with band energies, 2 runs (18 atoms, bands at 2 k-points): 33 s (20 k-points) and 40 s (24 k-points) on 32 vCPUs (AMD EPYC).", "HSE06 single point with band energies (18 atoms, 10 k-points, bands at 2 k-points): 36 s on 16 vCPUs (AMD EPYC).", "HSE06 single point, 2 runs (18 atoms): 29 s (20 k-points) and 38 s (24 k-points) on 32 vCPUs (AMD EPYC).", "HSE06 single point (18 atoms, 10 k-points): 27 s on 16 vCPUs (AMD EPYC).", "HSE06+SOC single point (18 atoms, 20 k-points): 3.5 min on 32 vCPUs (AMD EPYC).", "HSE06+SOC single point with band energies (18 atoms, 20 k-points, bands at 5 k-points): 7.6 min on 32 vCPUs (AMD EPYC).", "Together these used 7.5 vCPU-hours."]}}